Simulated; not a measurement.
{"formula": "CoIr3", "space_group": "Pm-3m", "property": "altermagnetism and spin splitting", "method": {"name": "r²SCAN", "program": "dft", "known_error": "Its classing of a given order agreed with a second analysis for all 137 antiferromagnets in our tests, so it is as sure as the calculated order and structure."}, "notes": ["The values leave out spin–orbit coupling.", "The remaining notes are on the crystal's structure and ground state.", "r²SCAN puts the magnetic metals Cr, Fe and Co too low in energy beside many of their compounds, so one that has been made can seem unstable, most of all where that element is among its competing phases.", "r²SCAN can give a metal moments that are too large, or that the real one lacks, and can choose the wrong order."], "caution": "The crystal's structure or ground state is in some doubt; see the notes after the results.", "values": {"is_altermagnet": false, "largest_spin_moment_within_a_sphere_μB": 2.04}, "structure": {"cell": {"a": 3.783}, "sites": [["Co", "1a", 0, 0, 0], ["Ir", "3c", 0, 0.5, 0.5]], "relaxed_in": "r²SCAN", "starting_structure": "a calculated one from the Alexandria database"}, "ground_state": {"method": "r²SCAN", "program": "dft", "energy_above_hull_meV_per_atom": 42, "magnetic_order": "antiferromagnetic"}, "notes_on_the_results": {"notes": ["In the calculated order, spins are opposed in 2/3 of the Co–Co pairs at 3.78 Å and in 2/3 at 5.35 Å. The real crystal's pattern can be another.", "It isn't an altermagnet, since a translation takes one spin's atoms to the other's, which makes the two spins' bands the same at every k-point. None of the orders that were searched is one.", "The remaining notes are on the crystal's structure and ground state.", "Another structure of this formula, one built by analogy with a form of NiIr₃, in space group I4/mmm, lies 39 meV per atom below the crystal.", "In its magnetic order, a distortion strains the crystal by up to 0.3%, which is averaged out in the structure that is given."]}}